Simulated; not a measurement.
{"formula": "ScSe5", "space_group": "Cmcm", "property": "surface energy and work function", "of": {"face": "(0 0 1)", "termination": "Se, with Se at 1.13 Å and ScSe at 2.29 Å beneath it as cut"}, "method": {"name": "r²SCAN+rVV10 on a slab", "program": "dft", "known_error": "In our r²SCAN tests, work functions were 0.2 eV too low on average and up to 0.7 (37 faces of 16 crystals), and five elements' mean surface energies within 21% of measurement; compounds' are untested."}, "notes": ["The surface stress is rough: in our test on one face of a metal, it went from 0.8 to 1.9 N/m with the mesh and the thickness.", "Layers, chains or molecules can stay where the learned potential left them, with forces under the limit, so the outer atoms' moves are unsure.", "The cut breaks 7.9 Se–Se (2.53 Å) bonds per nm², for the two new faces together.", "The slab is bare and stoichiometric. A learned potential (PET-OMat) chose its cut and starting positions, from which r²SCAN+rVV10 relaxed it. A reconstruction may have been missed, and no other thickness was tried."], "values": {"surface_energy_J_per_m2": 0.5, "work_function_eV": 4.71, "tensile_surface_stress_averaged_over_directions_N_per_m": -2.5, "outer_atoms_move_out_from_slab_middle_A": {"Se": -0.59}}, "structure": {"cell": {"a": 3.52, "b": 14.296, "c": 12.259}, "sites": [["Sc", "4c", 0, 0.1765, 0.25], ["Se", "4c", 0, 0.82, 0.25], ["Se", "8f", 0, 0.2835, 0.0632], ["Se", "8f", 0, 0.449, 0.6554]], "relaxed_in": "r²SCAN+rVV10", "starting_structure": "a calculated one from the Alexandria database", "slab": {"atoms": 24, "thickness_A": 24.5, "surface_cell": {"a": 3.52, "b": 7.36, "gamma": 76.2}}}, "ground_state": {"method": "r²SCAN+rVV10", "program": "dft", "energy_above_hull_meV_per_atom": 128, "magnetic_order": "none"}, "run_times": {"this_property": ["The learned potential PET-OMat, first guess at the structure, which DFT may not use (12 atoms): 11 s on 4 vCPUs (AMD EPYC).", "The learned potential PET-OMat, screening and relaxations of candidate slabs, 3 runs (at most 112 atoms): from 34 s (1 face) to 9.3 min (14 faces) on 16 vCPUs, summing to 12 min.", "r²SCAN+rVV10 relaxation in a fixed cell, 4 runs (24 atoms, cell with vacuum): from 25 s (33 k-points, 6 steps) to 2.3 min (55 k-points, 14 steps) on 16 vCPUs (AMD EPYC), summing to 6.2 min.", "r²SCAN+rVV10 single point, 7 runs: from 21 s (24 atoms, 80 k-points, cell with vacuum) to 53 s (24 atoms, 64 k-points, cell with vacuum) on 16 vCPUs (AMD EPYC), summing to 4.7 min.", "Together these used 6.1 vCPU-hours.", "These runs were for 4 cuts of its faces together."]}}